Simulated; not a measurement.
{"step": "Mo(NH2)Br3* → MoBr3* + NH2*", "face": "β-Mo₂N(001)", "about": "Part of a network of reactions for the thermal atomic layer deposition of Mo2N on itself. The slab was cut from the crystal at rev-vdW-DF2's lattice (a = 4.244, c = 7.987 Å), and is 10.3 Å thick, with its lowest 67% of atoms held and Mo and N outermost. In rev-vdW-DF2 it had the lowest surface energy of 12 endings with the film's own formula, of 8 low-index faces that aren't polar, each in its smallest cell. In rev-vdW-DF2's tests of this slab with Cl, CO and an adatom, a finer k-mesh than the energies' moved an energy of adsorption by up to 0.03 eV (1.3%), a wider cell (where the site was the same) by 0.01 eV (0.4%), and more held layers by 0.01 eV (0.6%), where the percentages are of those energies' mean size. In rev-vdW-DF2 3.5% of the bulk crystal's phonon modes are imaginary, down to 125i cm⁻¹, so it may distort, though this slab didn't. By that functional's static energies this ending would take up more N wherever the film is stable, so a lone fragment here binds to a face that would probably be partly covered. Vibrations are taken on a rigid slab, so by the reduced mass the stretch of a bond to one of its N, other than H's, can be a quarter or more too low. The film is taken to be this form of the crystal, though it may grow in another, or be amorphous.", "method": "Plane-wave PAW DFT in our DFT code. rev-vdW-DF2 made the structures and vibrations, from starts that learned potentials proposed, and r²SCAN+rVV10, optB88-vdW and RPBE are single points on those structures. optB88-vdW is close kin to rev-vdW-DF2, so their agreement shows little, and RPBE has no dispersion, so it binds large fragments too weakly. A star marks what is adsorbed. Each fragment is alone in its cell on a clean face, where a film that grows is crowded and rough. Energies are electronic, with no zero-point energy unless they say so. The slab is Mo72N36, with its lowest 72 atoms held, in a cell of 1.08 nm² by 25 Å, with a dipole correction. Its k-mesh is 2×2 shifted for structures and 3×3 shifted for energies, which are extrapolated from a Gaussian smearing of 0.2 eV. Each energy had a search for lower electronic states. rev-vdW-DF2's also tested for a magnet, and the other methods have spin only where it found one. Wavenumbers are with the slab held still, so by the reduced mass the stretch of a bond to one of its atoms is too low, by up to about half where that atom is much the lighter. Reactants and products are each at their lowest found, and apart, from runs that aren't among those timed here. Atoms count as bonded within 1.22 times the sum of their covalent radii plus 0.1 Å, and hollows of different stacking aren't told apart.", "search": "The learned potential PET-MAD began 18 scans and 40 guesses with the bonds half made, and refined the lowest, which it also tried at 24 other places. Another learned potential climbed from 32 copies of the lowest tops. DFT tried 3 of the lowest paths, and a lower one may exist. Moves between sites and conformers are taken to be faster than the step. One calculator jumped between all these structures, which is the likely cause of any warning on its trajectory's energy.", "known_errors": ["Against 15 barriers of small molecules on Ru, Rh, Ir and NiAl, derived from measurements (three are those of functionals that match molecular beams, one of them RPBE), the mean absolute error was 0.41 eV (46% of the mean size) in rev-vdW-DF2, 0.50 (55%) in r²SCAN+rVV10, 0.35 (39%) in optB88-vdW and 0.16 (18%) in RPBE. On average rev-vdW-DF2 put the 7 from the gas 0.56 eV (77%) too low, the 5 splittings on the surface 0.29 eV (31%) too low and the 3 recombinations 0.28 eV (22%) too high. In rev-vdW-DF2, 29 differences between them of over 0.2 eV (0.87 on average) were 58% off, and 86% had the right sign. So rev-vdW-DF2 missed our pass mark (0.2 eV and 25%, with differences under 50% off and 85% right in sign). RPBE met it. Trends between faces are barely tested. No measured case had a halogen, a precursor or a large ligand, or was on Mo or a silicide.", "In all 26 whole reactions that were checked against tabulated enthalpies (of metal halides, carbonyls and RuO₄), all four methods put the way from the gaseous precursor to the film too far uphill, by a mean 1.6 to 1.9 eV a molecule (47% to 57% of the mean size). Their spread doesn't show this error, and how it's shared among the steps is unknown.", "A random 162 steps were searched again on PET-MAD alone, about three times as hard and from another seed. In rev-vdW-DF2 its top was over 0.1 eV lower (about 14% of a typical barrier) in 24, and that much higher in 11. Only 10 of the lower ones were converged saddles that lead to the products, and those were at most 0.5 eV lower.", "As a test of the program alone, VASP made r²SCAN+rVV10 single points on the same structures for 1099 steps of smaller fragments without spin. Its barriers differed from our DFT code's by a mean 0.004 eV (0.6% of their mean size), and by at most 0.03."], "outcome": "The top is a saddle that was converged on DFT's forces, with a negative curvature along its mode. DFT relaxations from its two sides gave the structures before and after it. Those could stop at 0.05 eV/Å, so either may be a shelf and no true minimum.", "top_above_the_reactants_eV": {"rev-vdW-DF2": 1.06, "r²SCAN+rVV10": 1.33, "optB88-vdW": 0.99, "RPBE": 1.12, "range": "0.34 eV, 30% of their mean size (0.34 eV without RPBE)"}, "rates": {"about": "By transition-state theory, at kT/h over the highest in free energy of the top and the two sides, with no tunnelling, diffusion or count of equivalent paths. Where two fragments meet, a constant is per site, and is to be multiplied by both coverages. The adsorbate's atoms vibrate harmonically on a rigid slab, with imaginary modes and those under 50 cm⁻¹ raised to that, which understates the entropy of what is loosely bound.", "°C": [200, 300, 400], "forward": {"rev-vdW-DF2_zero_point_change_to_the_top_eV": -0.04, "rev-vdW-DF2_prefactor_over_the_top_at_300_°C_per_s": "6.6e+12", "log10_rate_constant_per_s": {"rev-vdW-DF2": [1.9, 3.9, 5.2], "r²SCAN+rVV10": [-0.9, 1.5, 3.2], "optB88-vdW": [2.6, 4.4, 5.7], "RPBE": [1.3, 3.3, 4.8], "range": [3.5, 2.9, 2.5], "range_without_RPBE": [3.5, 2.9, 2.5]}}}, "in_rev-vdW-DF2": {"apart": {"Mo(NH2)Br3*": "Mo to 4 Mo; Br to 1 Mo (×3); N to 1 Mo", "NH2*": "N to 2 Mo"}, "along_the_path": {"before": {"eV_against_the_top_on_the_structures_mesh": -1.04, "parting_Mo1–N5_Å": 2.09, "bonded": "Mo to 4 Mo; Br to 1 Mo (×3); N to 1 Mo"}, "top": {"eV_against_the_top_on_the_structures_mesh": 0.0, "parting_Mo1–N5_Å": 2.69, "bonded": "Mo to 4 Mo; Br to 1 Mo (×3); N to 2 Mo"}, "after": {"eV_against_the_top_on_the_structures_mesh": -0.79, "parting_Mo1–N5_Å": 3.45, "bonded": "Mo to 4 Mo; Br to 1 Mo (×2); Br to 2 Mo; N to 2 Mo"}}, "at_the_top": {"bonds_to_the_slab_Å": {"Mo1–Mo(s)": [2.38, 2.85, 2.99, 3.32], "Br2–Mo(s)": [2.65], "Br3–Mo(s)": [2.65], "Br4–Mo(s)": [2.61], "N5–Mo(s)": [2.23, 2.36]}, "own_bonds_Å": {"Mo1–Br2": 2.59, "Mo1–Br3": 2.59, "Mo1–Br4": 2.73, "N5–H6": 1.02, "N5–H7": 1.03}, "bader_charge_e": -1.28, "bader_charges_e": {"Mo1": 0.73, "Br2": -0.51, "Br3": -0.51, "Br4": -0.51, "N5": -1.19, "H6": 0.35, "H7": 0.36}, "work_function_eV": {"clean": 4.15, "with_it": 4.23}, "d_band_centre_of_the_bonded_atoms_when_clean_eV": -0.31, "largest_move_of_a_slab_atom_Å": 0.36, "wavenumbers_cm-1": "149i 50 61 75 99 103 115 130 136 149 159 179 221 235 395 580 684 765 1469 3313 3428", "structure_Å": "Mo1 0.00 0.00 1.74; Br2 -1.64 1.93 2.30; Br3 1.86 -1.68 2.38; Br4 1.97 1.77 2.40; N5 -2.33 -1.33 1.57; H6 -2.33 -2.18 2.15; H7 -2.65 -0.54 2.15; Mo(s) -0.94 -1.09 -0.15; Mo(s) 2.01 1.77 -0.22; Mo(s) -0.86 1.86 -0.23; Mo(s) 1.94 -1.16 -0.21; Mo(s) -3.87 -1.27 -0.21"}}, "notes": ["MoBr3* has no energy, as it relaxed to MoBr2* + Br*.", "Past the top further bonds part, to give MoBr2* + NH2* + Br*, so the path doesn't end at the equation's products, and any backward rate follows only from detailed balance."], "doubts": ["Some of these results are doubtful; see the notes after them."], "notes_on_the_results": {"doubts": ["Mo(NH2)Br3* has a moment in r²SCAN+rVV10 that differs from rev-vdW-DF2's by over 2 μB, so that energy may include the slab's own magnetism."]}, "run_times": ["a search for a fragment's poses with the learned potential PET-MAD (115 atoms): 1,118 s on 16 vCPUs (Intel Xeon).", "a search for a step's saddles with the learned potential PET-MAD (115 atoms): 2,091 s on 16 vCPUs (Intel Xeon).", "rev-vdW-DF2 search for a saddle and its ends in our DFT code, with the learned potential PET-MAD choosing the steps, 2 runs (115 atoms): 727 to 5,375 s each on 16 vCPUs (AMD EPYC, Intel Xeon).", "rev-vdW-DF2 relaxation of a slab in our DFT code (108 atoms): 56 s on 16 vCPUs (AMD EPYC).", "rev-vdW-DF2 single point on a slab in our DFT code, with a search for lower electronic states, 3 runs (108 to 115 atoms): 35 to 692 s each on 16 vCPUs (AMD EPYC, Intel Xeon).", "r²SCAN+rVV10 single point on a slab in our DFT code, with a search for lower electronic states, 2 runs (108 to 115 atoms): 306 to 332 s each on 16 vCPUs (AMD EPYC, Intel Xeon).", "optB88-vdW single point on a slab in our DFT code, with a search for lower electronic states, 2 runs (108 to 115 atoms): 77 to 247 s each on 16 vCPUs (AMD EPYC, Intel Xeon).", "RPBE single point on a slab in our DFT code, with a search for lower electronic states, 2 runs (108 to 115 atoms): 109 to 180 s each on 16 vCPUs (AMD EPYC, Intel Xeon).", "searches for saddles and their ends with a learned potential, and not DFT (115 atoms): 16 s on one shared H100.", "rev-vdW-DF2 force constants of an adsorbate by finite differences in our DFT code, 2 runs (115 atoms): 883 to 992 s each on 16 vCPUs (Intel Xeon)."]}